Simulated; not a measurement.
{"formula": "TiNb3Ru4", "space_group": "P4/mmm", "property": "Bader charges", "method": {"name": "r²SCAN, with Bader's analysis of the density", "program": "our DFT code", "known_error": "In our tests on over 100 crystals, our DFT code's and VASP's mean charges of an element differed by 0.01 e in the median, and by about 0.3 e at most, in perchlorates, where our DFT code's match a calculation with all the electrons."}, "notes": ["Sites are numbered by element in the order of the structure's list, and are given only where an element's atoms differ by 0.05 e or more.", "A Bader charge is not an oxidation state: in a salt it's usually smaller, and in an alloy it also counts how the atoms share the space.", "Our own script averages the atoms' charges, and gives any maximum of the density on a bond between two like atoms of a non-metal or metalloid to those atoms.", "Electrons between the atoms, as in an electride, count as an atom's unless the density has a maximum there."], "caution": "The crystal's structure or ground state is in some doubt; see the notes after the results.", "values": {"mean_charges_e": {"Ti": 1.45, "Nb": 1.13, "Ru": -1.21}, "charges_of_unlike_sites_e": {"Nb1": 1.03, "Nb2": 1.18, "Ru1": -1.28, "Ru2": -1.14}, "mean_basin_volumes_Å3": {"Ti": 9.1, "Nb": 13.4, "Ru": 18.7}}, "structure": {"cell": {"a": 3.069, "c": 13.157}, "sites": [["Ti", "1a", 0, 0, 0], ["Nb", "1b", 0, 0, 0.5], ["Nb", "2g", 0, 0, 0.2428], ["Ru", "2h", 0.5, 0.5, 0.1154], ["Ru", "2h", 0.5, 0.5, 0.3596]], "relaxed_in": "r²SCAN", "starting_structure": "a calculated one from the Alexandria database"}, "ground_state": {"method": "r²SCAN", "program": "our DFT code", "energy_above_hull_meV_per_atom": 52, "magnetic_order": "antiferromagnetic", "kind_of_order_is_decided_in_this_method": false}, "notes_on_the_results": {"notes": ["The remaining notes are on the crystal's structure and ground state.", "The magnetic order is undecided, since the lowest states are too close to rank with confidence. DFT often gives a metal weak moments that the real one lacks, so this one's may not be real."]}, "run_times": {"this_property": ["Our DFT code, r²SCAN single point with Bader charges (16 atoms, 392 k-points, spin-polarised): 63 s on 16 vCPUs (AMD EPYC)."]}}